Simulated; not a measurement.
{"formula": "Sr2GaSn6", "space_group": "Amm2", "property": "Mössbauer parameters", "of": {"nucleus": "119Sn"}, "method": {"name": "r²SCAN", "program": "dft", "known_error": "In our tests its isomer shifts missed 27 measured ones by 0.12 mm/s on average, and its splittings were typically a quarter off, and too large for tin(II)."}, "notes": ["The parameters are for atoms at rest. Velocities are for the γ ray of 23.87 keV. The splitting has the sign of eQVzz, for the excited level's tabulated quadrupole moment Q of −132 mb (Stone, IAEA, INDC(NDS)-0833, 2021). A site's number counts its element's sites in the structure's order.", "The isomer shift is against CaSnO₃ or SnO₂, from the density at the nucleus by a straight line that is fitted to the measured shifts of 27 sites. How well it ranks similar crystals hasn't been tested.", "Spin–orbit coupling is left out, which can move the gradients at and beside Sn. In our tests it moved some heavy elements' by next to nothing, and Bi's in Bi₂Se₃ by over half.", "The remaining notes are on the crystal's structure and ground state.", "r²SCAN puts grey tin, the reference for Sn, about 0.1 eV per atom too far below white tin, the metal (against the real difference in Mehl et al., arXiv:2010.07168). So a metal's formation energy can be about 0.1 eV too high for each Sn atom, as our fit to measured intermetallics also finds, with a wide scatter. That changes its energy above the hull only where elemental Sn is a competing phase."], "values": {"sites": {"Sn1": {"isomer_shift_mm_per_s": 2.41, "quadrupole_splitting_mm_per_s": 1.6, "Vzz_1e21_V_per_m2": -19.2, "asymmetry": 0.13, "Vzz_axis": "along c (towards a neighbouring Sn)"}, "Sn2": {"isomer_shift_mm_per_s": 2.47, "quadrupole_splitting_mm_per_s": -0.65, "Vzz_1e21_V_per_m2": 7.68, "asymmetry": 0.39, "Vzz_axis": "along a"}, "Sn3": {"isomer_shift_mm_per_s": 2.31, "quadrupole_splitting_mm_per_s": 1.16, "Vzz_1e21_V_per_m2": -13.8, "asymmetry": 0.26, "Vzz_axis": "along c (towards a neighbouring Sn)"}, "Sn4": {"isomer_shift_mm_per_s": 2.51, "quadrupole_splitting_mm_per_s": -0.44, "Vzz_1e21_V_per_m2": 5.31, "asymmetry": 0.22, "Vzz_axis": "along b"}, "Sn5": {"isomer_shift_mm_per_s": 1.89, "quadrupole_splitting_mm_per_s": 1.09, "Vzz_1e21_V_per_m2": -12.8, "asymmetry": 0.43, "Vzz_axis": "along a"}, "Sn6": {"isomer_shift_mm_per_s": 2.38, "quadrupole_splitting_mm_per_s": 1.72, "Vzz_1e21_V_per_m2": -20.7, "asymmetry": 0.12, "Vzz_axis": "along a"}}, "mean_isomer_shift_mm_per_s": 2.33}, "structure": {"cell": {"a": 4.833, "b": 4.564, "c": 24.241}, "sites": [["Sr", "2a", 0, 0, 0], ["Sr", "2a", 0, 0, 0.3384], ["Ga", "2b", 0.5, 0, 0.5552], ["Sn", "2a", 0, 0, 0.6146], ["Sn", "2a", 0, 0, 0.7324], ["Sn", "2b", 0.5, 0, 0.1175], ["Sn", "2b", 0.5, 0, 0.2361], ["Sn", "2b", 0.5, 0, 0.4471], ["Sn", "2b", 0.5, 0, 0.8751]], "relaxed_in": "r²SCAN", "starting_structure": "a calculated one from the Alexandria database"}, "ground_state": {"method": "r²SCAN", "program": "dft", "energy_above_hull_meV_per_atom": 107, "magnetic_order": "none"}, "notes_on_the_results": {"notes": ["By Löwdin's projections, Sn1's valence shell holds 1.43 s and 2.49 p electrons, of which the p orbital along the axis of Vzz holds 0.95 electrons, and the two across it 0.77 each on average; Sn3's valence shell holds 1.40 s and 2.47 p electrons, of which the p orbital along the axis of Vzz holds 0.91 electrons, and the two across it 0.78 each on average; Sn6's valence shell holds 1.44 s and 2.69 p electrons, of which the p orbital along the axis of Vzz holds 1.11 electrons, and the two across it 0.79 each on average. These counts move charge from anions to cations, so they compare only between sites with like neighbours, and to about 0.03 electron. In our tests such counts followed large changes of a gradient, but not always those of about 10%. In a few test crystals an s electron was worth about +3.6 mm/s of shift, and a p electron −0.4."]}, "run_times": {"this_property": ["r²SCAN single point with electric field gradients, 2 runs (9 atoms): 19 s (720 k-points) and 40 s (1,620 k-points) on 16 vCPUs (AMD EPYC).", "r²SCAN single point (9 atoms, 432 k-points): 58 s on 4 vCPUs (AMD EPYC).", "Together these used 20 vCPU-minutes."]}}